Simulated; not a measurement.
{"formula": "TbPdGa", "space_group": "Pnma", "property": "plasma frequency and Fermi velocity", "method": {"name": "r²SCAN", "program": "Our DFT code and BoltzTraP2 26.3.1", "known_error": "In our tests on 28 metals, its plasma frequencies missed the measured ones by 13% in the median and were mostly too high, most of all in the magnets Fe and FeSn, at 1.7 and 2.6 times the measured."}, "notes": ["BoltzTraP2 interpolated the bands from 1001 irreducible k-points. The sums over the Fermi surface are at 300 K, without spin–orbit coupling. The plasma frequency is Drude's, unscreened. All electrons are taken to have one mean free path λ, which isn't calculated. Correlations that make electrons heavier are left out.", "The remaining notes are on the crystal's structure and ground state.", "Tb is calculated as trivalent, with its 4f electrons held in the core, so their moment and levels are left out. Its PAW file is pslibrary's, regenerated with an added f projector that was set by agreement with VASP."], "caution": "The crystal's structure or ground state is in some doubt; see the notes after the results.", "values": {"plasma_frequency_eV": 3.7, "rms_fermi_velocity_1e5_m_per_s": 4.4, "resistivity_times_mean_free_path_1e-16_ohm_m2": 16.7, "lowest_plasma_frequency_eV": 3.0, "highest_plasma_frequency_eV": 4.05, "resistivity_times_mean_free_path_along_best_axis_1e-16_ohm_m2": 14.2, "resistivity_times_mean_free_path_along_worst_axis_1e-16_ohm_m2": 24.8}, "structure": {"cell": {"a": 6.971, "b": 4.464, "c": 7.555}, "sites": [["Tb", "4c", 0.0182, 0.25, 0.1997], ["Pd", "4c", 0.2865, 0.25, 0.9067], ["Ga", "4c", 0.1785, 0.25, 0.5783]], "relaxed_in": "r²SCAN", "starting_structure": "a calculated one from the Materials Project"}, "ground_state": {"method": "r²SCAN", "program": "our DFT code", "energy_above_hull_meV_per_atom": 0, "magnetic_order_without_4f_moments": "none"}, "notes_on_the_results": {"notes": ["The plasma frequency is 4.05 eV along b, 3.96 along a and 3.00 along c, with a root mean square of 3.70. On their own k-mesh, these sums have 0.53 states per eV and atom at the Fermi level.", "The resistivity times λ is 14.2 × 10⁻¹⁶ Ω m² along b, 14.5 along a and 24.8 along c, with a harmonic mean of 16.7.", "The remaining notes are on the crystal's structure and ground state.", "Learned potentials relaxed some other structures of this formula and put them higher, and DFT didn't calculate them, so one may still be lower."]}, "run_times": {"this_property": ["Our DFT code, r²SCAN single point with band energies, 7 runs (12 atoms, 180 k-points): from 12 s (bands at 69 k-points) to 38 s (bands at 1,001 k-points) on 16 vCPUs (AMD EPYC), summing to 2.5 min.", "BoltzTraP2, band interpolation and Boltzmann transport, 4 runs (12 atoms, 8 bands): from 3 s (69 irreducible k-points) to 7 s (1,001 irreducible k-points) on 4 vCPUs (AMD EPYC), summing to 22 s.", "Together these used 42 vCPU-minutes."]}}